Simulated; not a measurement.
{"series": "Competing phases: rutile TiO₂ with 1 M for Ti and 1 V for Ti in 8 formula units, in the lowest arrangement found, stress-free", "what_changes": "M", "about": "These values are gathered from the members' own records, and the series may have further members that aren't given here. A pair of members is compared in the methods that have both. The methods disagree on it if two put it in opposite orders, each by more than any stated margin, and it's otherwise too close to tell if one is within that margin. Signs are counted likewise. A percentage is null where the mean size is within the margin. Agreement between methods doesn't show that they're right.", "quantities": [{"quantity": "the anatase phase's energy over the rutile one's, in meV per formula unit", "methods_and_checks": ["DFT in VASP at 0 K, in small ordered cells, from structures that the learned potential PET-MAD proposed. Each functional has its own relaxations, but for HSE06, which is on the r²SCAN+rVV10 structures. Of the checks against measurements that bear on such cells, r²SCAN+rVV10 passed none and missed 1, as the members' records say. A doped cell is one arrangement in one shape of cell, either of which can decide the sign of a change. Every method here puts undoped anatase, brookite and α-PbO₂-type TiO₂ below rutile, though all three are measured to lie above it."], "members": [{"member": "Al", "r²SCAN+rVV10": 31.0, "PBEsol": -21.8, "LDA": -1.8, "HSE06": -43.6}, {"member": "Ga", "r²SCAN+rVV10": 37.1, "PBEsol": -19.0, "LDA": 2.5, "HSE06": -39.5}, {"member": "In", "r²SCAN+rVV10": 34.7, "PBEsol": -26.2, "LDA": 6.2, "HSE06": -62.2}, {"member": "La", "note": "As the cell repeats, its added La and V atoms form endless rows of sites under 4.7 Å apart. The rutile cell is partly rebuilt, since its framework has 1 bond that the ideal phase lacks.", "r²SCAN+rVV10": -36.8, "PBEsol": -68.8, "LDA": -73.5, "HSE06": -83.5}, {"member": "Sc", "r²SCAN+rVV10": 21.9, "PBEsol": -32.4, "LDA": -14.2, "HSE06": -54.2}, {"member": "Y", "note": "As the cell repeats, its added Y and V atoms form endless rows of sites under 4.7 Å apart. The functionals end in different forms of the rutile cell, whose framework's bonds number 47 in r²SCAN+rVV10, 44 in PBEsol and 47 in the LDA.", "r²SCAN+rVV10": -9.2, "PBEsol": -59.6, "LDA": -42.5, "HSE06": -87.7}], "agreement": {"margin": 1.5, "all methods": {"on_each_member's_sign": {"agree": 2, "disagree": 4}, "on_each_pair's_order": {"agree": 11, "disagree": 4}}, "PBEsol against r²SCAN+rVV10": {"on_each_member's_sign": {"agree": 2, "disagree": 4}, "on_each_pair's_order": {"agree": 14, "disagree": 1}, "mean_difference": -51.1, "mean_absolute_difference_as_percent_of_the_mean_size": 179.6, "mean_absolute_difference_in_changes_between_members_as_percent_of_their_mean_size": 32.0}, "LDA against r²SCAN+rVV10": {"on_each_member's_sign": {"agree": 4, "disagree": 2}, "on_each_pair's_order": {"agree": 14, "disagree": 1}, "mean_difference": -33.7, "mean_absolute_difference_as_percent_of_the_mean_size": 118.3, "mean_absolute_difference_in_changes_between_members_as_percent_of_their_mean_size": 10.2}, "HSE06 against r²SCAN+rVV10": {"on_each_member's_sign": {"agree": 2, "disagree": 4}, "on_each_pair's_order": {"agree": 12, "disagree": 3}, "mean_difference": -74.9, "mean_absolute_difference_as_percent_of_the_mean_size": 263.3, "mean_absolute_difference_in_changes_between_members_as_percent_of_their_mean_size": 51.6}}}, {"quantity": "the α-PbO₂-type phase's energy over the rutile one's, in meV per formula unit", "methods_and_checks": ["DFT in VASP at 0 K, in small ordered cells, from structures that the learned potential PET-MAD proposed. Each functional has its own relaxations, but for HSE06, which is on the r²SCAN+rVV10 structures. Of the checks against measurements that bear on such cells, r²SCAN+rVV10 passed none and missed 1, as the members' records say. A doped cell is one arrangement in one shape of cell, either of which can decide the sign of a change. Every method here puts undoped anatase, brookite and α-PbO₂-type TiO₂ below rutile, though all three are measured to lie above it."], "members": [{"member": "Al", "r²SCAN+rVV10": -30.5, "PBEsol": -24.3, "LDA": -36.8, "HSE06": -4.1}, {"member": "Ga", "r²SCAN+rVV10": -35.8, "PBEsol": -28.5, "LDA": -42.0, "HSE06": -9.5}, {"member": "In", "r²SCAN+rVV10": -55.9, "PBEsol": -44.3, "LDA": -56.9, "HSE06": -31.8}, {"member": "La", "note": "As the cell repeats, its added La and V atoms form endless rows of sites under 4.7 Å apart. The rutile cell is partly rebuilt, since its framework has 1 bond that the ideal phase lacks. The α-PbO₂-type cell is partly rebuilt, since its framework has 2 bonds that the ideal phase lacks.", "r²SCAN+rVV10": -63.8, "PBEsol": -26.9, "LDA": -79.2, "HSE06": 24.3}, {"member": "Sc", "r²SCAN+rVV10": -40.5, "PBEsol": -29.3, "LDA": -41.7, "HSE06": -16.7}, {"member": "Y", "note": "As the cell repeats, its added Y and V atoms form endless rows of sites under 4.7 Å apart. The functionals end in different forms of the rutile cell, whose framework's bonds number 47 in r²SCAN+rVV10, 44 in PBEsol and 47 in the LDA. The α-PbO₂-type cell is partly rebuilt, since its framework has 1 bond that the ideal phase lacks.", "r²SCAN+rVV10": -74.2, "PBEsol": -54.8, "LDA": -83.6, "HSE06": -26.3}], "agreement": {"margin": 1.5, "all methods": {"on_each_member's_sign": {"agree": 5, "disagree": 1}, "on_each_pair's_order": {"agree": 9, "disagree": 5, "too_close_to_tell": 1}}, "PBEsol against r²SCAN+rVV10": {"on_each_member's_sign": {"agree": 6, "disagree": 0}, "on_each_pair's_order": {"agree": 11, "disagree": 3, "too_close_to_tell": 1}, "mean_difference": 15.4, "mean_absolute_difference_as_percent_of_the_mean_size": 30.8, "mean_absolute_difference_in_changes_between_members_as_percent_of_their_mean_size": 59.8}, "LDA against r²SCAN+rVV10": {"on_each_member's_sign": {"agree": 6, "disagree": 0}, "on_each_pair's_order": {"agree": 14, "disagree": 0, "too_close_to_tell": 1}, "mean_difference": -6.58, "mean_absolute_difference_as_percent_of_the_mean_size": 13.1, "mean_absolute_difference_in_changes_between_members_as_percent_of_their_mean_size": 30.4}, "HSE06 against r²SCAN+rVV10": {"on_each_member's_sign": {"agree": 5, "disagree": 1}, "on_each_pair's_order": {"agree": 10, "disagree": 5}, "mean_difference": 39.4, "mean_absolute_difference_as_percent_of_the_mean_size": 78.7, "mean_absolute_difference_in_changes_between_members_as_percent_of_their_mean_size": 123.6}}}]}